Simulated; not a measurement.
{"material": "amorphous SiO₂/largely crystalline HfO₂ with an oxide layer of Zr, at 3.6×10¹⁴ cations/cm²", "family": "thinner and thicker dipole layers between amorphous silica and largely crystalline hafnia", "design": {"dopant": "Zr", "codopant": null, "share": 50, "cations": 4}, "added_cations_1e14_per_cm2": {"Zr": 3.63}, "method": "Learned potentials made this structure. NEP89 quenched the two films, and PET-MAD relaxed them, and then, with every mass set to 25 u, melted the middle of the stack at 5000 K, held it at 3200 K for 4.5 ps, cooled it to 1400 K in 9 ps and then to 100 K, and relaxed it. r²SCAN at 500 eV (PAW, Γ point, dipole correction) then relaxed it for up to 12 steps, towards 0.12 eV/Å. Atoms tagged 0 stayed where the potentials put them, and those tagged 2 moved as one body. The undoped stacks' and crystalline oxides' values were calculated beforehand in the DFT code, with the same PAW files. A threshold shift is the vacuum step of a blank, which is the same stack with a layer of HfO₂, less this stack's. The blank's layer has as many cations as this one. What HSE06 adds to the blank is taken from a blank with eight. No cell was tested for whether bonds still join the silica to the hafnia.", "check_against_measurements": "At this dose the method failed its check. With La, Al and Y, mean shifts from the blank were 0.165 V off, where predicting no shift gives 0.166, though the three came out in the measured order. From the stack with no layer, which wasn't the check's zero, they were 0.05 V off. The measured values were interpolated or scaled from other doses, and the other elements and quantities are unchecked at this one. No measured shift was compared for Zr.", "limits": "There is no silicon channel, gate metal or fixed charge, and the layer was put at the interface by hand. The potentials have no explicit long-range electrostatics. PET-MAD's energies favour large dipoles more than r²SCAN's do, so it probably exaggerates differences between layers. The slab's free faces can set its gap. The melt's height is fixed by an assumed volume for each oxide, which the added thickness mostly repeats.", "note": "This is one small glass. Its step scatters from glass to glass by 0.6 to 1.2 V, depending on the layer, so only the mean of many is a prediction. A state's shares are as the DFT code divides it among the atoms, and another division would give other shares.", "zero_of_the_shifts": "The blank only adds HfO₂ to HfO₂, which should shift nothing, yet its vacuum step lies 0.21 ± 0.05 V from that of the stack with no layer, for an unknown cause. So the zero of these shifts is unsure by about that much, and those from the blank were mostly more negative than the measured ones. This layer's mean shift is negative from the blank and positive from the stack with no layer, so the calculation doesn't show which way it moves a threshold.", "threshold_shift_of_all_cells_V": {"mean": -0.005, "standard_error": 0.066, "cells": 126, "mean_from_the_stack_with_no_layer": 0.207}, "r2SCAN": {"vacuum_step_hafnia_less_silica_eV": -1.108, "slab_gap_eV": 4.281, "highest_filled_state_shares": {"Si": 0.0, "O": 0.95, "Hf": 0.04, "Zr": 0.01}, "lowest_empty_state_shares": {"Si": 0.0, "O": 0.41, "Hf": 0.56, "Zr": 0.03}, "threshold_shift_V": -0.054, "largest_force_left_eV_per_angstrom": 0.112, "dopants": {"Zr": {"effective_coordination_number": 4.79, "oxygen_bond_angstrom": 2.053, "share_of_its_oxygens_on_Si": 0.35, "share_of_its_oxygens_on_Hf": 0.71}}, "Si_O_Si_bridges": 43, "oxygens_on_one_Si": 10, "O_O_bonds": 0}, "structure_from_the_learned_potentials": {"cell_angstrom": [10.5, 10.5, 28.0], "elements": "Si Si O O Si O O Si O Si Si Si O O O O Si Si O O O O Si O O O O O Si O Si O O O O O Si O Si O Si O O O O O O O O O Si O Si Si Si Si O Si O O O O O Si Si O O O O O O Si O Hf O Hf O O O O O O O O O Hf O Hf Hf O O O O O O Hf Hf O Hf Hf O O O O O O Hf Hf O Hf Hf Hf O O Hf O Hf O O Hf O Hf O O Hf Hf O Hf O O O O O O Hf O O O O Hf O Hf O O O Zr O O O O Zr O Zr Zr O O", "tags": "011000010001101000101101010110100101011010111000000101110001111011010101222121111121211212211212111121122221112122212222222212112221112211221111111111111111", "positions_angstrom": [[4.136, 7.156, 6.355], [5.625, 0.018, 13.972], [6.978, 9.578, 13.921], [8.192, 3.64, 8.673], [0.783, 10.255, 6.007], [3.46, 0.611, 9.039], [5.888, 6.121, 8.574], [3.856, 6.486, 11.595], [10.328, 5.417, 7.952], [1.398, 2.364, 6.5], [1.23, 7.497, 5.926], [5.324, 5.729, 15.691], [5.717, 0.89, 15.352], [1.045, 3.868, 6.076], [4.421, 2.689, 10.848], [9.166, 0.664, 8.872], [3.33, 0.616, 7.432], [4.938, 7.411, 8.97], [2.06, 1.649, 17.692], [4.761, 0.127, 6.892], [3.039, 0.718, 11.681], [8.025, 2.964, 11.355], [5.347, 4.935, 7.551], [2.034, 9.049, 10.596], [4.253, 4.158, 8.461], [9.276, 7.01, 14.917], [7.31, 9.97, 7.108], [1.322, 6.632, 9.923], [9.098, 6.799, 10.878], [4.71, 5.647, 6.236], [8.865, 3.707, 10.156], [0.608, 2.029, 7.881], [0.932, 1.259, 5.371], [0.987, 0.681, 10.086], [3.703, 7.352, 7.914], [3.453, 5.095, 10.871], [5.804, 9.42, 7.176], [7.296, 4.792, 13.024], [6.52, 5.689, 11.923], [8.168, 1.87, 6.726], [10.471, 1.542, 9.254], [9.794, 10.191, 6.603], [0.04, 0.467, 15.336], [5.337, 1.101, 12.783], [7.474, 3.725, 18.326], [0.265, 6.257, 5.483], [1.03, 7.616, 7.555], [5.348, 8.243, 6.108], [2.071, 10.156, 7.025], [5.714, 8.797, 8.68], [7.937, 3.423, 7.1], [10.228, 2.872, 10.108], [8.584, 0.428, 7.35], [2.462, 0.114, 10.31], [4.541, 4.124, 10.145], [1.38, 7.677, 11.175], [6.418, 3.913, 6.923], [10.377, 4.962, 6.39], [2.784, 7.264, 5.498], [4.458, 7.488, 10.481], [10.319, 7.529, 11.762], [5.997, 4.749, 10.684], [7.632, 2.27, 14.012], [0.256, 6.779, 8.72], [4.017, 1.896, 12.236], [7.571, 6.904, 11.477], [2.973, 2.084, 6.802], [9.387, 7.406, 9.38], [0.846, 8.879, 5.156], [9.664, 3.612, 13.46], [8.918, 4.305, 6.145], [8.135, 3.387, 12.92], [3.558, 0.275, 22.78], [10.178, 7.273, 21.317], [6.044, 2.024, 21.017], [6.676, 2.842, 15.875], [6.042, 5.523, 21.024], [2.491, 7.01, 18.153], [2.961, 4.249, 16.876], [10.08, 2.119, 17.239], [0.888, 3.313, 15.486], [10.155, 7.567, 19.172], [0.793, 9.022, 21.024], [7.184, 9.099, 16.916], [0.791, 5.524, 21.03], [0.636, 7.501, 17.438], [1.423, 5.422, 14.148], [2.265, 2.024, 22.409], [0.53, 0.224, 17.302], [8.807, 3.772, 22.785], [8.768, 2.029, 20.821], [7.82, 1.411, 16.737], [9.916, 0.283, 19.065], [3.52, 2.03, 20.825], [4.328, 9.517, 14.052], [10.178, 3.773, 21.314], [3.694, 2.235, 18.67], [5.33, 4.211, 15.125], [0.946, 3.624, 17.69], [8.599, 2.072, 18.69], [6.043, 9.022, 21.021], [7.312, 0.244, 18.935], [10.077, 3.551, 19.203], [3.519, 9.021, 20.828], [3.556, 3.773, 22.783], [8.765, 5.522, 20.828], [2.264, 5.522, 22.413], [3.523, 8.786, 18.735], [8.472, 3.95, 15.785], [6.739, 5.443, 18.917], [2.264, 9.022, 22.412], [8.503, 8.93, 18.695], [8.807, 0.276, 22.775], [8.805, 7.273, 22.787], [7.513, 9.022, 22.409], [1.729, 9.39, 18.22], [10.181, 0.274, 21.308], [6.366, 3.772, 22.834], [3.515, 5.522, 20.827], [7.515, 2.024, 22.405], [3.555, 7.272, 22.782], [4.931, 0.274, 21.31], [6.368, 0.275, 22.834], [1.115, 3.772, 22.84], [3.568, 5.38, 18.599], [7.513, 5.522, 22.412], [1.649, 8.338, 15.76], [2.724, 4.168, 14.825], [1.118, 0.274, 22.835], [1.115, 7.275, 22.844], [6.365, 7.274, 22.837], [4.412, 9.119, 16.929], [4.478, 0.233, 19.035], [2.329, 3.847, 19.178], [4.927, 3.773, 21.309], [8.767, 9.019, 20.826], [4.94, 3.963, 19.265], [7.607, 7.125, 18.652], [0.793, 2.025, 21.021], [4.928, 7.271, 21.311], [3.354, 2.87, 13.367], [5.988, 0.199, 17.39], [4.772, 7.136, 19.262], [0.311, 5.525, 16.924], [9.254, 5.186, 10.704], [9.599, 2.14, 15.18], [5.133, 6.272, 12.594], [3.826, 6.229, 15.236], [5.254, 2.156, 17.384], [2.524, 7.15, 12.241], [7.759, 8.265, 15.223], [5.404, 5.605, 17.326], [10.097, 5.215, 14.946], [3.482, 8.264, 15.313], [9.747, 8.995, 17.047], [6.378, 6.844, 15.209]]}, "structure_after_r2SCAN": {"cell_angstrom": [10.5, 10.5, 28.0], "elements": "Si Si O O Si O O Si O Si Si Si O O O O Si Si O O O O Si O O O O O Si O Si O O O O O Si O Si O Si O O O O O O O O O Si O Si Si Si Si O Si O O O O O Si Si O O O O O O Si O Hf O Hf O O O O O O O O O Hf O Hf Hf O O O O O O Hf Hf O Hf Hf O O O O O O Hf Hf O Hf Hf Hf O O Hf O Hf O O Hf O Hf O O Hf Hf O Hf O O O O O O Hf O O O O Hf O Hf O O O Zr O O O O Zr O Zr Zr O O", "tags": "011000010001101000101101010110100101011010111000000101110001111011010101222121111121211212211212111121122221112122212222222212112221112211221111111111111111", "positions_angstrom": [[4.136, 7.156, 6.355], [5.607, -0.137, 13.824], [6.976, 9.447, 13.816], [8.192, 3.64, 8.673], [0.783, 10.255, 6.007], [3.46, 0.611, 9.039], [5.888, 6.121, 8.574], [3.87, 6.458, 11.586], [10.328, 5.417, 7.952], [1.398, 2.364, 6.5], [1.23, 7.497, 5.926], [5.32, 5.595, 15.505], [5.62, 0.72, 15.209], [1.045, 3.868, 6.076], [4.442, 2.642, 10.789], [9.166, 0.664, 8.872], [3.33, 0.616, 7.432], [4.938, 7.411, 8.97], [1.963, 1.417, 17.448], [4.761, 0.127, 6.892], [3.02, 0.66, 11.65], [7.947, 2.905, 11.249], [5.347, 4.935, 7.551], [2.026, 9.003, 10.567], [4.253, 4.158, 8.461], [9.257, 6.822, 14.816], [7.31, 9.97, 7.108], [1.326, 6.594, 9.916], [9.105, 6.771, 10.877], [4.71, 5.647, 6.236], [8.864, 3.684, 10.145], [0.608, 2.029, 7.881], [0.932, 1.259, 5.371], [0.981, 0.642, 10.061], [3.703, 7.352, 7.914], [3.456, 5.064, 10.878], [5.804, 9.42, 7.176], [7.321, 4.727, 12.962], [6.534, 5.655, 11.896], [8.168, 1.87, 6.726], [10.474, 1.533, 9.254], [9.794, 10.191, 6.603], [-0.047, 0.252, 15.091], [5.368, 0.962, 12.633], [7.322, 3.474, 17.974], [0.265, 6.257, 5.483], [1.03, 7.616, 7.555], [5.348, 8.243, 6.108], [2.071, 10.156, 7.025], [5.714, 8.797, 8.68], [7.937, 3.423, 7.1], [10.232, 2.853, 10.121], [8.584, 0.428, 7.35], [2.451, 0.067, 10.281], [4.542, 4.098, 10.139], [1.384, 7.639, 11.17], [6.418, 3.913, 6.923], [10.377, 4.962, 6.39], [2.784, 7.264, 5.498], [4.448, 7.473, 10.475], [10.33, 7.492, 11.757], [5.994, 4.731, 10.655], [7.555, 2.144, 13.89], [0.256, 6.779, 8.72], [4.058, 1.801, 12.149], [7.578, 6.877, 11.47], [2.973, 2.084, 6.802], [9.389, 7.395, 9.383], [0.846, 8.879, 5.156], [9.618, 3.426, 13.284], [8.918, 4.305, 6.145], [8.057, 3.27, 12.824], [3.422, 0.044, 22.552], [10.042, 7.042, 21.088], [5.908, 1.792, 20.788], [6.628, 2.705, 15.834], [5.906, 5.291, 20.796], [2.352, 6.786, 17.929], [2.895, 4.041, 16.685], [10.002, 1.869, 17.016], [0.833, 3.115, 15.289], [10.031, 7.359, 18.916], [0.657, 8.79, 20.796], [7.02, 8.875, 16.799], [0.654, 5.293, 20.802], [0.511, 7.291, 17.193], [1.351, 5.278, 13.992], [2.129, 1.793, 22.18], [0.444, -0.006, 17.042], [8.67, 3.541, 22.557], [8.631, 1.797, 20.593], [7.747, 1.172, 16.537], [9.79, 0.04, 18.818], [3.384, 1.799, 20.596], [4.315, 9.354, 13.837], [10.042, 3.542, 21.085], [3.572, 2.022, 18.45], [5.4, 4.083, 14.946], [0.834, 3.395, 17.484], [8.502, 1.812, 18.452], [5.907, 8.791, 20.793], [7.18, 0.057, 18.749], [9.932, 3.325, 18.971], [3.382, 8.79, 20.6], [3.42, 3.541, 22.555], [8.628, 5.291, 20.6], [2.128, 5.291, 22.185], [3.38, 8.556, 18.5], [8.496, 3.755, 15.64], [6.652, 5.204, 18.711], [2.128, 8.79, 22.184], [8.367, 8.726, 18.483], [8.67, 0.044, 22.547], [8.669, 7.042, 22.558], [7.377, 8.79, 22.181], [1.576, 9.156, 18.025], [10.045, 0.042, 21.08], [6.229, 3.54, 22.606], [3.379, 5.291, 20.598], [7.379, 1.793, 22.177], [3.419, 7.041, 22.553], [4.795, 0.042, 21.082], [6.232, 0.044, 22.606], [0.979, 3.54, 22.612], [3.46, 5.18, 18.378], [7.377, 5.29, 22.183], [1.575, 8.224, 15.566], [2.641, 4.023, 14.665], [0.982, 0.043, 22.606], [0.979, 7.044, 22.616], [6.229, 7.042, 22.609], [4.268, 8.922, 16.701], [4.344, 0.004, 18.819], [2.215, 3.619, 18.957], [4.791, 3.541, 21.081], [8.631, 8.788, 20.598], [4.833, 3.758, 19.047], [7.492, 6.894, 18.478], [0.657, 1.794, 20.793], [4.792, 7.04, 21.082], [3.391, 2.761, 13.275], [5.844, -0.014, 17.2], [4.629, 6.925, 19.04], [0.255, 5.302, 16.747], [9.257, 5.158, 10.701], [9.529, 1.943, 14.958], [5.155, 6.246, 12.568], [3.8, 6.06, 15.054], [5.15, 1.956, 17.222], [2.539, 7.13, 12.244], [7.795, 8.154, 15.126], [5.326, 5.426, 17.14], [10.016, 5.01, 14.78], [3.395, 8.091, 15.048], [9.562, 8.774, 16.768], [6.38, 6.726, 15.083]]}, "run_times": ["melt and quench of 2 cells with the learned potential PET-MAD, 64 runs (156 atoms): 1,876 to 5,556 s each on 4 vCPUs (AMD EPYC, Intel Xeon).", "r²SCAN relaxation, 128 runs (156 atoms): 100 to 693 s each on 16 vCPUs (AMD EPYC, Intel Xeon).", "HSE06 single point, 4 runs (156 atoms): 367 to 879 s each on 16 vCPUs (AMD EPYC, Intel Xeon)."]}